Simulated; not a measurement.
{"formula": "Ni3SiS4", "space_group": "C2", "property": "magnetic moments under pressure", "method": {"name": "r²SCAN, from cells of slightly less and more volume with the shape and atoms relaxed, at 0 K", "program": "dft", "known_error": "In our tests of r²SCAN on three strongly magnetic metals, the net moment's fall with pressure was within 12% of the measured one in two of them, but three times too small in YFe₂, and in 29 crystals whose d ln m/d ln V was 1 or more, another meta-GGA found no magnetic order in half, and typically differed by a factor of two in the rest."}, "notes": ["The remaining notes are on the crystal's structure and ground state.", "Without a U, r²SCAN can turn an insulating sulfide or selenide with moments into a metal, as r²SCAN did GaV₄S₈ in our tests, though most such metals had no gap in HSE06 either.", "r²SCAN can give a metal moments that are too large, or that the real one lacks, and can choose the wrong order."], "caution": "Some of these results are doubtful; see the notes after them.", "values": {"log_moment_slope_with_log_volume": 1.16, "hydrostatic_bulk_modulus_GPa": 85.6}, "structure": {"cell": {"a": 11.223, "b": 5.05, "c": 5.179, "beta": 114.81}, "sites": [["Ni", "2a", 0, 0, 0], ["Ni", "4c", 0.2498, 0.9662, 0.7604], ["Si", "2b", 0, 0.4954, 0.5], ["S", "4c", 0.1214, 0.2501, 0.8521], ["S", "4c", 0.1232, 0.7351, 0.3664]], "relaxed_in": "r²SCAN", "starting_structure": "a calculated one from the Open Quantum Materials Database"}, "ground_state": {"method": "r²SCAN", "program": "dft", "energy_above_hull_meV_per_atom": 75, "magnetic_order": "antiferromagnetic"}, "notes_on_the_results": {"notes": ["With 2% less and more volume (steps of 0.02 in ln V), and the shape and atoms relaxed, in the same magnetic order, the pressure changes by +1.79 and −1.64 GPa, which is a bulk modulus of 85.6 GPa. Each 1% of volume changes a by 0.35%, b by 0.35% and c by 0.31%, and the angles too.", "The integral of the spin density's size, which is 0.46 μB per atom, changes by −2.53% when squeezed and by +2.12% when stretched, so d ln m/d ln V is 1.16.", "Its elastic constants didn't settle whether the structure is mechanically stable, and these results are for it with its symmetry kept.", "The remaining notes are on the crystal's structure and ground state.", "The crystal's relaxation began in space group I-42m with 8 atoms in the primitive cell, and didn't keep that symmetry.", "Against the structure on which the magnetic orders were first compared, the lowest one's relaxation strains the crystal by up to 3.1% and shifts atoms by up to 0.12 Å."]}, "run_times": {"this_property": ["r²SCAN relaxation in a fixed cell, 9 runs (16 atoms, 400 k-points, spin-polarised): from 54 s (3 steps) to 2.4 min (5 steps) on 16 vCPUs, summing to 14 min."]}}